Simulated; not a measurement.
{"step": "Si2Cl6* → SiCl2SiCl3* + Cl*", "covered_by": "CH3*, 12 in the cell, or 8.8 a nm²", "face": "C54-TiSi₂(111)", "about": "Part of a network of reactions for the thermal atomic layer deposition of TiSi2 on itself. The slab was cut from the crystal at rev-vdW-DF2's lattice (a = 4.805, b = 8.267, c = 8.541 Å), and is 6.9 Å thick, with its lowest 42% of atoms held and Si outermost. In rev-vdW-DF2 it had the lowest surface energy of 26 endings of 9 low-index faces that aren't polar, each in its smallest cell, at chemical potentials midway between those of the film's equilibria with its two neighbouring solids. In rev-vdW-DF2's tests of this slab with Cl, CO and an adatom, a finer k-mesh than the energies' moved an energy of adsorption by up to 0.01 eV (1.1%), a wider cell (where the site was the same) by 0.006 eV (0.5%), and more held layers by 0.04 eV (3.5%), where the percentages are of those energies' mean size. The film is taken to be this form of the crystal, though it may grow in another, or be amorphous.", "method": "Plane-wave PAW DFT in our DFT code. rev-vdW-DF2 made the structures and vibrations, from starts that learned potentials proposed, and r²SCAN+rVV10, optB88-vdW and RPBE are single points on those structures. optB88-vdW is close kin to rev-vdW-DF2, so their agreement shows little. RPBE has no dispersion, so it binds large fragments too weakly, to the slab and to each other. A star marks what is adsorbed. Energies are electronic, with no zero-point energy unless they say so. PET-MAD ran with D3 dispersion. The slab is Ti24Si48, with its lowest 30 atoms held, in a cell of 1.36 nm² by 27.5 Å, with a dipole correction. Its k-mesh is 2×2 shifted for structures and 3×3 for energies, which are extrapolated from a Gaussian smearing of 0.2 eV. Each energy had a search for lower electronic states. rev-vdW-DF2's also tested for a magnet, and the other methods have spin only where it found one. In a bond or a structure the slab's atoms are marked (s) and the layer's (l), and z is from the slab's highest atom under the layer alone. Atoms count as bonded within 1.22 times the sum of their covalent radii plus 0.1 Å, and hollows of different stacking aren't told apart. Wavenumbers are with the slab held still, so by the reduced mass the stretch of a bond to one of its atoms is too low, by up to about half where that atom is much the lighter. The layer is held still too, so the stretch of a heavy atom's bond to one of its light atoms can be several times too low. The layer's copies are spectators, and whatever the equation names is added to them. Every structure has that same count, which stay whole on the slab but are arranged anew, and its energy is taken against the layer alone, as its own search arranged it, which needn't be the lowest way. What is added can squeeze the spectators into the rest of a small cell, which can cost more than on a wide face at this coverage. Only a metal atom that is added, bare or in a complex, may bond to spectators, and not if one of its ligands is their like. Any other bond to one counts as another species, and so as another step. Whether such a layer would form, or last at a process's temperature, isn't tested here. Each reactant and product is at its lowest found, in a cell of its own with the whole layer. But Si2Cl6* was sought by landing the free molecule, so a lower form may lie behind a barrier. A path may pass through such a form, and the values still count from the given one.", "the_layer_alone_in_rev-vdW-DF2": {"copies_by_their_bonds": {"C to 1 Si": 8, "C to 1 Si and 1 Ti; H to 1 Ti": 4}, "it_rebuilds_the_face": "It moves atoms of the slab by up to about 1.4 Å."}, "search": "The learned potential PET-MAD began 18 scans and 40 guesses with the bonds half made, tried tops in 112 further arrangements of the spectators, and refined the lowest. DFT tried 2 of its lowest paths, and a lower one may exist. Moves between sites, of the spectators too, are taken to be faster than the step.", "known_errors": ["Against 15 barriers of small molecules on Ru, Rh, Ir and NiAl, derived from measurements (three are those of functionals that match molecular beams, one of them RPBE), the mean absolute error was 0.41 eV (46% of the mean size) in rev-vdW-DF2, 0.50 (55%) in r²SCAN+rVV10, 0.35 (39%) in optB88-vdW and 0.16 (18%) in RPBE. On average rev-vdW-DF2 put the 7 from the gas 0.56 eV (77%) too low, the 5 splittings on the surface 0.29 eV (31%) too low and the 3 recombinations 0.28 eV (22%) too high. In rev-vdW-DF2, 29 differences between them of over 0.2 eV (0.87 on average) were 58% off, and 86% had the right sign. So rev-vdW-DF2 missed our pass mark (0.2 eV and 25%, with differences under 50% off and 85% right in sign). RPBE met it. Trends between faces are barely tested. No measured case had a halogen, a precursor or a large ligand, or was on Mo or a silicide.", "That check is of clean faces. Among spectators only two values were checked, water's binding among O on Ru and CO's barrier to burning among O on Rh (with 0.44 of a layer, against the measured 0.5), and the mean absolute error was 0.18 eV (20% of the mean size) in rev-vdW-DF2, 0.33 (37%) in r²SCAN+rVV10, 0.18 (21%) in optB88-vdW and 0.27 (30%) in RPBE. These are too few for a pass.", "A lower arrangement may exist. A fragment that is no step's reactant has seldom had such a start.", "Of 161 random states and tops on covered faces, a search twice as long from another seed found one lower by over 0.1 eV for 29 (18%), by 1.12 eV at most, and only a higher one for 25. It found one for 1 of the 2 that had none.", "In 14 random cases with no spin in the narrower cells, VASP's r²SCAN+rVV10 gave the saddles' heights over their two ends within 0.008 eV of this program's on average (1.0% of their mean size), and 0.04 eV at worst."], "outcome": "The top is a saddle that was converged on DFT's forces, with a negative curvature along its mode. DFT relaxations from its two sides gave the structures before and after it. Those could stop at 0.05 eV/Å, so either may be a shelf and no true minimum.", "top_above_the_reactants_eV": {"covered": {"rev-vdW-DF2": 1.47, "r²SCAN+rVV10": 1.7, "optB88-vdW": 1.48, "RPBE": 2.5, "range": "1.03 eV, 58% of their mean size (0.23 eV without RPBE)"}, "clean": {"rev-vdW-DF2": 0.41, "r²SCAN+rVV10": 0.56, "optB88-vdW": 0.47, "RPBE": 0.89}}, "top_above_the_free_molecule_eV": {"covered": {"rev-vdW-DF2": 1.04, "r²SCAN+rVV10": 1.25, "optB88-vdW": 0.86, "RPBE": 2.77, "range": "1.91 eV, 129% of their mean size (0.39 eV without RPBE)", "signs": "agree"}, "clean": {"rev-vdW-DF2": -0.08, "r²SCAN+rVV10": 0.06, "optB88-vdW": -0.18, "RPBE": 1.27}}, "rates": {"about": "By transition-state theory, at kT/h over the highest in free energy of the top and the two sides, with no tunnelling, diffusion or count of equivalent paths. Where two fragments meet, a constant is per site, and is to be multiplied by both coverages. The adsorbate's atoms vibrate harmonically on a rigid slab, with imaginary modes and those under 50 cm⁻¹ raised to that, which understates the entropy of what is loosely bound. They leave out the layer's own vibrations and the entropy of its arrangements. The products apart have no energy here, so no rise to them is counted.", "°C": [200, 300, 400], "forward": {"rev-vdW-DF2_zero_point_change_to_the_top_eV": -0.04, "rev-vdW-DF2_prefactor_over_the_top_at_300_°C_per_s": "2.9e+12", "log10_rate_constant_per_s": {"rev-vdW-DF2": [-2.8, -0.1, 1.8], "r²SCAN+rVV10": [-5.3, -2.1, 0.1], "optB88-vdW": [-2.9, -0.2, 1.8], "RPBE": [-13.8, -9.2, -5.9], "range": [11.0, 9.1, 7.7], "range_without_RPBE": [2.5, 2.0, 1.7]}}, "from_the_gas": {"about": "Of an ideal gas that is trapped at every collision, and then either leaves or takes this step, on 15 sites a nm². It assumes a free way to where the path begins, which may be a ready hole in the layer, so the real chance may be orders of magnitude lower.", "collisions_per_site_and_s_at_10_Pa": [4900.0, 4500.0, 4100.0], "log10_chance_per_collision_if_the_way_in_is_free": {"rev-vdW-DF2": [-15.8, -13.7, -12.2], "r²SCAN+rVV10": [-18.0, -15.5, -13.7], "optB88-vdW": [-13.9, -12.1, -10.8], "RPBE": [-34.3, -28.9, -25.2], "range": [20.4, 16.8, 14.4], "range_without_RPBE": [4.1, 3.4, 2.9]}}}, "in_rev-vdW-DF2": {"apart": {"Si2Cl6*": "it lies clear of the slab"}, "along_the_path": {"before": {"eV_against_the_top_on_the_structures_mesh": -1.44, "parting_Si2–Cl3_Å": 2.05, "bonded": "it lies clear of the slab"}, "top": {"eV_against_the_top_on_the_structures_mesh": 0.0, "parting_Si2–Cl3_Å": 2.62, "bonded": "Cl to 1 Si"}, "after": {"eV_against_the_top_on_the_structures_mesh": -0.4, "parting_Si2–Cl3_Å": 3.63, "bonded": "Cl to 1 Si and 2 Ti"}}, "at_the_top": {"bonds_to_the_slab_Å": {"Cl3–Si(s)": [2.61]}, "own_bonds_Å": {"Cl1–Si2": 2.11, "Si2–Cl3": 2.62, "Si2–Cl4": 2.1, "Si2–Si5": 2.39, "Si5–Cl6": 2.06, "Si5–Cl7": 2.07, "Si5–Cl8": 2.07}, "bader_charge_e": -0.69, "bader_charges_e": {"Cl1": -0.72, "Si2": 1.48, "Cl3": -0.55, "Cl4": -0.72, "Si5": 2.0, "Cl6": -0.71, "Cl7": -0.73, "Cl8": -0.73}, "work_function_eV": {"the_layer_alone": 3.79, "with_it": 4.86}, "wavenumbers_cm-1": "133i 7 23 30 37 50 60 64 85 88 115 129 161 165 179 190 208 227 333 434 486 506 538 555", "to_the_nearest_spectators_Å": ["Cl3–H(l) 2.38", "Cl3–H(l) 2.54", "Cl3–H(l) 2.55"], "structure_Å": "Cl1 0.00 0.00 3.97; Si2 -1.14 1.62 3.25; Cl3 -1.46 1.27 0.67; Cl4 -3.09 1.30 3.98; Si5 -0.35 3.33 4.73; Cl6 -0.48 2.82 6.72; Cl7 -1.36 5.11 4.45; Cl8 1.64 3.69 4.28; Si(s) -1.66 -0.05 -1.57; H(l) -0.52 -0.79 1.38; H(l) -2.60 -0.82 1.57; H(l) 0.96 1.39 -0.14"}}, "notes": ["The two faces' tops are bound in unlike ways, so their difference includes a change of path.", "In RPBE the reactant lies above the free molecule at this structure, so barriers and rates from that state mean little there."], "doubts": ["Some of these results are doubtful; see the notes after them."], "notes_on_the_results": {"doubts": ["Si2Cl6*, with the layer, moves an atom of the slab by about 1.42 Å, so it doesn't simply lie on the face as that was cut.", "The top, with the layer, moves an atom of the slab by about 1.69 Å, so it doesn't simply lie on the face as that was cut.", "Past the top one product has yet to bond to the surface. DFT didn't follow the rest of the way, so the barrier may be too low."]}, "run_times": ["a search for a fragment's layers with the learned potential PET-MAD (168 atoms): 6,295 s on 16 vCPUs (AMD EPYC).", "anneals by molecular dynamics, and relaxations with a learned potential, and not DFT (120 atoms): 109 s on one shared H100.", "relaxations with a learned potential, and not DFT (120 atoms): 1 s on one shared H100.", "rev-vdW-DF2 relaxation of a slab in our DFT code, 5 runs (120 atoms): 94 to 316 s each on 16 vCPUs (AMD EPYC, Intel Xeon).", "rev-vdW-DF2 single point on a slab in our DFT code, with a search for lower electronic states, 4 runs (120 to 128 atoms): 34 to 384 s each on 16 vCPUs (AMD EPYC, Intel Xeon).", "a search for a fragment's poses with the learned potential PET-MAD (80 atoms): 564 s on 16 vCPUs (AMD EPYC).", "a search for a step's saddles with the learned potential PET-MAD, 2 runs (80 to 128 atoms): 1,390 to 4,097 s each on 16 vCPUs (AMD EPYC, Intel Xeon).", "a search for a fragment's poses among spectators with the learned potential PET-MAD (128 atoms): 965 s on 16 vCPUs (AMD EPYC).", "rev-vdW-DF2 search for a saddle and its ends in our DFT code, with the learned potential PET-MAD choosing the steps (128 atoms): 1,578 s on 16 vCPUs (Intel Xeon).", "r²SCAN+rVV10 single point on a slab in our DFT code, with a search for lower electronic states, 2 runs (120 to 128 atoms): 159 to 161 s each on 16 vCPUs (AMD EPYC).", "optB88-vdW single point on a slab in our DFT code, with a search for lower electronic states, 2 runs (120 to 128 atoms): 50 to 55 s each on 16 vCPUs (AMD EPYC).", "RPBE single point on a slab in our DFT code, with a search for lower electronic states, 2 runs (120 to 128 atoms): 47 to 51 s each on 16 vCPUs (AMD EPYC, Intel Xeon).", "rev-vdW-DF2 force constants of an adsorbate by finite differences in our DFT code, 2 runs (128 atoms): 374 to 408 s each on 16 vCPUs (AMD EPYC)."]}